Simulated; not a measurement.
{"formula": "PdIn", "space_group": "Pm-3m", "property": "the elastic constants, and the bulk, shear and Young's moduli, in HSE06+D3", "method": {"name": "small strains in HSE06, starting from the crystal as relaxed in HSE06+D3", "program": "dft", "run_in": "HSE06+D3", "as_run": ["The DFT code strained the relaxed crystal in HSE06+D3. Its stresses are corrected for a coarse k-mesh by runs of r²SCAN+rVV10. r²SCAN+rVV10 has next to no gap there, so a second coarse mesh checks that correction."], "in_general": "The crystal is relaxed in HSE06, with D3 dispersion if its ground state is in HSE06+D3 or has layers, chains or molecules, and strained slightly along each independent direction, in its magnetic order. Each cell's atoms are relaxed on a coarse k-mesh, and r²SCAN's change of stress on a fine one corrects for that, except in magnetic, correlated or nearly gapless insulators. The moduli are Hill's means at 0 K. The DFT code relaxes the crystal and each strained cell's atoms, and gives the stresses. Our own scripts combine them and fit the constants.", "caveats": ["Those differ slightly, which adds to the error of any difference between the runs, and can by itself fail a check."]}, "notes": ["The DFT code strained the relaxed crystal in HSE06+D3. Its stresses are corrected for a coarse k-mesh by runs of r²SCAN+rVV10. r²SCAN+rVV10 has next to no gap there, so a second coarse mesh checks that correction."], "caution": "Some of these results are doubtful; see the notes after them.", "values": {"bulk_modulus_in_HSE06+D3_in_GPa": 155, "shear_modulus_in_HSE06+D3_in_GPa": 47, "Young's_modulus_in_HSE06+D3_in_GPa": 129}, "structure": {"cell": {"a": 3.213}, "sites": [["Pd", "1a", 0, 0, 0], ["In", "1b", 0.5, 0.5, 0.5]], "relaxed_in": "HSE06+D3", "starting_structure": "a calculated one from the Materials Project"}, "notes_on_the_results": {"notes": ["Elastic constants in GPa (atoms relaxed under strains of about 2%): C₁₁ = 186, C₁₂ = 140, C₄₄ = 76.6.", "A polycrystal, by Hill's mean: bulk modulus 155 GPa, shear modulus 47.3 GPa, Young's modulus 129 GPa, Poisson's ratio 0.36. The crystal is so anisotropic that the mean is only a rough guide, since Reuss's and Voigt's bounds put the shear modulus between 39.5 and 55.1 GPa.", "With 2,048 k-points on the coarse mesh in place of 1,372, the bulk and shear moduli are 156 and 46.7 GPa, and single strains' stiffnesses move by up to 10%.", "Held at HSE06+D3's lattice and not its own, and with its atoms relaxed, r²SCAN+rVV10 gives a bulk modulus of 171 GPa and a shear modulus of 44.3 GPa."], "on_the_method": {"caveats": ["With 2,048 k-points on the coarse mesh in place of 1,372, the bulk and shear moduli are 156 and 46.7 GPa, and single strains' stiffnesses move by up to 10%."]}}, "run_times": {"this_calculation": ["r²SCAN+rVV10 relaxation in a fixed cell for the elastic constants, 3 runs (2 atoms, 25×25×25 k-mesh, 1 step): 7 to 19 s each on 16 vCPUs (AMD EPYC), summing to 36 s.", "HSE06+D3 relaxation in a fixed cell for the elastic constants, 2 runs (2 atoms, 1,372 k-points, 1 step): 58 to 59 s each on 16 vCPUs (AMD EPYC).", "r²SCAN+rVV10 single point for the elastic constants, 4 runs (2 atoms): from 5 s (1,372 k-points) to 6 s (2,048 k-points) on 4 vCPUs (AMD EPYC), summing to 22 s.", "r²SCAN+rVV10 single point for the elastic constants, 2 runs (2 atoms, 25×25×25 k-mesh): 7 to 9 s each on 16 vCPUs (AMD EPYC).", "HSE06+D3 single point for the elastic constants, 2 runs (2 atoms, 2,048 k-points): 2.3 to 3.2 min each on 16 vCPUs (AMD EPYC).", "Together these used 2.3 vCPU-hours."]}}